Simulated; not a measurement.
{"formula": "CrGeON", "space_group": "Pmc2_1", "property": "electric field gradients and quadrupole couplings", "method": {"name": "r²SCAN", "program": "dft", "known_error": "In our tests on 74 crystals, none a known magnet or with a U, 83 quadrupole couplings lay typically 10% from the measured ones, but small ones can be far off, and in four salts with nearly degenerate d orbitals Fe's Mössbauer splittings were mostly 1.6 to 3 times too large."}, "notes": ["The gradients are for atoms at rest. Vzz is the tensor's principal value of largest size. A coupling is the size of eQVzz/h, for the isotope's tabulated quadrupole moment Q (Stone, IAEA, INDC(NDS)-0833, 2021).", "The gradients are those of the magnetic state, whose order, uneven filling of the orbitals or slight distortion can give a site a gradient or an asymmetry that the structure's symmetry forbids. Where it makes a site's atoms differ, the largest is given. An NQR line leaves out the hyperfine field of that order, which would split it.", "The remaining notes are on the crystal's structure and ground state.", "r²SCAN can choose the wrong magnetic order, or give one to a crystal that really has none."], "caution": "Some of these results are doubtful; see the notes after them.", "values": {"sites": {"Cr": {"Vzz_1e21_V_per_m2": 4.7, "asymmetry": 0.03, "isotope": "53Cr", "quadrupole_coupling_size_MHz": 17.0, "highest_NQR_line_MHz": 8.52}, "Ge": {"Vzz_1e21_V_per_m2": -14.2, "asymmetry": 0.04, "isotope": "73Ge", "quadrupole_coupling_size_MHz": 67.2, "highest_NQR_line_MHz": 11.2}, "O": {"Vzz_1e21_V_per_m2": -7.93, "asymmetry": 1.0, "isotope": "17O", "quadrupole_coupling_size_MHz": 4.91, "highest_NQR_line_MHz": 1.3}, "N": {"Vzz_1e21_V_per_m2": -6.12, "asymmetry": 0.68, "Vzz_axis": "along a", "isotope": "14N", "quadrupole_coupling_size_MHz": 3.02, "highest_NQR_line_MHz": 2.78}}}, "structure": {"cell": {"a": 3.061, "b": 6.001, "c": 5.209}, "sites": [["Cr", "2a", 0, 0.1004, 0], ["Ge", "2b", 0.5, 0.3748, 0.4397], ["O", "2a", 0, 0.24, 0.5687], ["N", "2b", 0.5, 0.3511, 0.092]], "relaxed_in": "r²SCAN", "starting_structure": "a calculated one from the Open Quantum Materials Database"}, "ground_state": {"method": "r²SCAN", "program": "dft", "energy_above_hull_meV_per_atom": 659, "magnetic_order": "antiferromagnetic"}, "notes_on_the_results": {"notes": ["By Löwdin's projections, N's p orbital along the axis of Vzz holds 1.65 electrons, and the two across it 1.39 each on average. These counts move charge from anions to cations, so they compare only between sites with like neighbours, and to about 0.03 electron. In our tests such counts followed large changes of a gradient, but not always those of about 10%.", "Where the asymmetry is near 1, Vzz's sign and axis say little.", "The remaining notes are on the crystal's structure and ground state.", "The crystal's relaxation moved far from the starting structure.", "Without a U, the gap in r²SCAN of a compound with moments on an open d shell can be several times too narrow."]}, "run_times": {"this_property": ["r²SCAN single point with electric field gradients (16 atoms, 192 k-points, spin-polarised): 23 s on 16 vCPUs (AMD EPYC).", "r²SCAN single point (16 atoms, 192 k-points, spin-polarised): 26 s on 16 vCPUs (AMD EPYC).", "Together these used 13 vCPU-minutes."]}}